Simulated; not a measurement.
{"material": "amorphous Ga₆₀Sn₁₆In₁₃Zn₁₁ oxide", "family": "amorphous oxide semiconductors", "design": {"base": "Ga", "second": "In", "second_percent": 13, "third": "Zn", "third_percent": 11, "fourth": "Sn", "fourth_percent": 16}, "nominal_atomic_percent": {"Ga": 23.76, "In": 5.15, "O": 60.4, "Sn": 6.34, "Zn": 4.36}, "method": "One cell of this glass, which learned potentials quenched from the melt and DFT then relaxed. One cell's values scatter about the glass's. Springs kept the hot anions from pairing. So fast a quench leaves more disorder than a real glass has, and the composition may really crystallise or unmix. VASP then calculated the cells in r²SCAN+rVV10 at one k-point, without spin. A cell counts as relaxed if no force is over 0.15 eV/Å. A learned potential proposes how the ions follow a strain or a field, and directions in which it slides are pinned. That can leave one cell's modulus a fifth too high. The moduli are Voigt's averages, an upper bound. Neighbours are counted within 1.32 times the cation's usual distance to its three nearest anions, and their means are over the cations. The mean bond length averages each kind of bond's median. The formation energy is from the elements' crystals and molecules, whose runs had their own cutoff and k-meshes, with no correction. The electrons' responses are plain r²SCAN's. The spectrum is of independent electrons on a finer mesh, with the empty bands raised by HSE06's shift. Tauc's line is fitted where α is 30,000 to 200,000 per cm, and no gap is given where it ends well below the cells' lowest transitions. The index is at 633 nm, from ε∞ in a finite field, with that spectrum's dispersion.", "check_against_measurements": {"summary": "Against measurements on dense films and bulk glasses of oxides and oxynitrides, this method's mean error, and its root-mean-square error in a change, were: density 1% low and 5% (45 cases); Young's modulus 18% low and 21% (29 cases); index 1% high and 3% (34 cases); dielectric constant κ 3% low and 37% (76 cases); Tauc gap 13% low and 23% (31 cases, and 1 with no value). Over amorphous materials of all sorts, they were 1% high and 2% for 50 bond lengths, and 1% high and 13% for 53 coordination numbers. No formation energy or thermal conductivity was compared.", "properties": {"density": {"bar": "met", "least_change_taken_as_resolved": "12%"}, "Young's modulus": {"bar": "missed, with an error in a change of 21% (23% among films), against a bar of 11% and 64% for predicting no change", "least_change_taken_as_resolved": "26%"}, "refractive index": {"bar": "missed, with an error in a change of 4.1% among films, against a bar of 3.5% and 19% for predicting no change", "least_change_taken_as_resolved": "7%"}, "dielectric constant κ": {"bar": "missed, with an error in a change of 37% (45% among films), against a bar of 15% and 90% for predicting no change", "least_change_taken_as_resolved": "57%"}, "mean bond length": {"bar": "missed, with an error in a change of 2.7% among films, against a bar of 2% and 22% for predicting no change", "least_change_taken_as_resolved": "4%"}, "mean coordination number": {"bar": "missed, with an error in a change of 13% (15% among films), against a bar of 10% and 69% for predicting no change", "least_change_taken_as_resolved": "17%"}}}, "atoms_in_the_cell": {"Ga": 23, "In": 5, "O": 58, "Sn": 6, "Zn": 4}, "density_g_per_cm3": 5.703, "youngs_modulus_gpa": 113.078, "mean_coordination": 4.816, "mean_bond_length_angstrom": 1.966, "formation_energy_ev_per_atom": -1.887, "bulk_modulus_gpa": 97.907, "shear_modulus_gpa": 43.242, "failures": [], "structure_from_the_learned_potential": {"cubic_cell_side_angstrom": 10.618, "positions_angstrom": {"Ga": [[9.679, 10.324, 6.084], [5.942, 6.908, 1.498], [6.499, 10.239, 0.959], [7.606, 7.946, 6.556], [8.396, 7.807, 2.514], [4.101, 4.738, 3.293], [3.901, 6.079, 9.604], [5.762, 3.009, 8.145], [10.026, 6.607, 8.346], [1.473, 5.825, 0.335], [0.85, 0.693, 10.511], [5.899, 5.537, 5.558], [10.22, 7.402, 5.084], [9.148, 2.172, 7.932], [6.021, 8.784, 9.212], [4.305, 2.118, 2.55], [7.534, 3.39, 5.714], [10.276, 2.383, 5.209], [2.607, 10.564, 3.475], [1.085, 5.939, 3.286], [1.694, 8.538, 9.209], [9.384, 4.372, 10.433], [9.284, 9.203, 10.261]], "In": [[1.023, 2.899, 2.57], [3.133, 2.441, 5.763], [8.509, 4.66, 2.878], [5.039, 8.353, 4.061], [3.915, 0.439, 9.217]], "O": [[9.236, 6.948, 6.651], [7.32, 1.857, 7.82], [1.736, 7.51, 7.521], [1.994, 1.802, 9.585], [5.823, 10.138, 4.826], [2.642, 1.435, 2.335], [7.168, 1.709, 5.172], [5.694, 1.097, 2.036], [4.758, 2.262, 9.631], [2.274, 4.581, 2.876], [9.793, 3.247, 3.561], [0.058, 1.253, 1.554], [4.916, 3.712, 1.718], [0.724, 5.512, 9.1], [0.337, 9.029, 5.857], [10.343, 1.146, 6.999], [9.045, 8.626, 4.069], [1.146, 9.544, 3.113], [8.173, 3.494, 1.015], [5.374, 9.989, 7.919], [1.8, 9.763, 0.073], [1.437, 6.926, 1.806], [8.026, 9.751, 6.669], [6.772, 7.508, 8.105], [2.287, 3.994, 7.108], [1.388, 2.549, 4.707], [2.443, 9.953, 8.169], [10.419, 8.217, 9.193], [9.24, 3.409, 6.401], [8.128, 0.216, 2.222], [5.475, 6.77, 10.351], [4.252, 5.954, 7.851], [9.737, 0.687, 4.519], [9.624, 8.716, 1.417], [4.968, 9.698, 10.504], [2.632, 7.29, 10.221], [7.685, 6.257, 1.794], [4.738, 1.873, 6.986], [3.741, 9.314, 2.75], [0.221, 4.496, 0.989], [10.101, 3.079, 9.244], [2.823, 0.242, 5.294], [6.428, 4.11, 9.52], [6.502, 7.241, 5.265], [4.337, 2.985, 4.142], [9.852, 6.237, 3.536], [4.791, 6.423, 2.83], [2.844, 4.641, 10.269], [9.775, 0.32, 9.87], [7.482, 9.062, 10.326], [3.562, 7.928, 5.587], [4.121, 5.291, 5.158], [6.414, 4.342, 6.882], [6.538, 8.569, 2.237], [8.767, 5.793, 9.46], [1.266, 6.389, 5.087], [7.052, 4.571, 4.369], [7.136, 1.162, 10.536]], "Sn": [[2.811, 6.113, 6.476], [6.308, 0.46, 6.54], [6.172, 2.821, 0.415], [2.283, 9.222, 6.338], [9.945, 10.208, 2.851], [1.58, 3.647, 8.948]], "Zn": [[6.874, 5.872, 9.052], [8.838, 1.492, 0.754], [2.357, 8.601, 1.568], [6.865, 0.658, 3.611]]}}, "structure_relaxed_by_dft": {"cubic_cell_side_angstrom": 10.591, "positions_angstrom": {"Ga": [[9.66, 10.298, 6.064], [5.939, 6.901, 1.473], [6.486, 10.19, 0.976], [7.582, 7.94, 6.512], [8.415, 7.753, 2.514], [4.104, 4.727, 3.271], [3.901, 6.051, 9.577], [5.739, 3.001, 8.147], [10.001, 6.59, 8.309], [1.472, 5.819, 0.339], [0.84, 0.706, 10.487], [5.877, 5.523, 5.552], [10.196, 7.393, 5.067], [9.139, 2.123, 7.962], [5.973, 8.722, 9.202], [4.285, 2.114, 2.538], [7.532, 3.386, 5.737], [10.263, 2.392, 5.226], [2.603, 10.546, 3.453], [1.066, 5.925, 3.255], [1.685, 8.522, 9.171], [9.338, 4.375, 10.424], [9.247, 9.185, 10.22]], "In": [[1.013, 2.896, 2.57], [3.134, 2.436, 5.753], [8.464, 4.638, 2.875], [5.041, 8.334, 4.032], [3.875, 0.41, 9.261]], "O": [[9.208, 6.929, 6.622], [7.301, 1.85, 7.818], [1.732, 7.48, 7.489], [1.995, 1.805, 9.563], [5.81, 10.11, 4.829], [2.62, 1.437, 2.294], [7.16, 1.705, 5.183], [5.688, 1.101, 2.035], [4.729, 2.238, 9.629], [2.271, 4.574, 2.845], [9.778, 3.275, 3.581], [0.05, 1.251, 1.554], [4.905, 3.716, 1.711], [0.728, 5.504, 9.082], [0.353, 9.008, 5.836], [10.349, 1.142, 6.988], [9.015, 8.628, 4.077], [1.147, 9.512, 3.102], [8.145, 3.462, 1.026], [5.331, 9.965, 7.927], [1.825, 9.764, 0.058], [1.423, 6.94, 1.796], [8.007, 9.743, 6.679], [6.721, 7.482, 8.041], [2.257, 3.982, 7.081], [1.401, 2.535, 4.689], [2.437, 9.936, 8.131], [10.389, 8.207, 9.151], [9.237, 3.41, 6.44], [8.107, 0.219, 2.218], [5.47, 6.782, 10.292], [4.237, 5.908, 7.818], [9.717, 0.703, 4.504], [9.609, 8.703, 1.407], [4.932, 9.646, 10.52], [2.639, 7.283, 10.19], [7.668, 6.22, 1.76], [4.739, 1.887, 6.962], [3.758, 9.312, 2.725], [0.205, 4.501, 1.013], [10.085, 3.071, 9.255], [2.836, 0.247, 5.276], [6.402, 4.099, 9.527], [6.502, 7.217, 5.208], [4.336, 2.969, 4.134], [9.791, 6.258, 3.492], [4.77, 6.422, 2.801], [2.837, 4.618, 10.254], [9.736, 0.342, 9.818], [7.451, 9.008, 10.296], [3.56, 7.893, 5.553], [4.1, 5.264, 5.138], [6.415, 4.36, 6.905], [6.54, 8.544, 2.241], [8.733, 5.783, 9.422], [1.242, 6.344, 5.066], [7.018, 4.541, 4.364], [7.112, 1.135, 10.497]], "Sn": [[2.791, 6.082, 6.449], [6.281, 0.457, 6.546], [6.151, 2.789, 0.428], [2.297, 9.199, 6.308], [9.922, 10.185, 2.847], [1.57, 3.641, 8.927]], "Zn": [[6.85, 5.833, 8.955], [8.807, 1.496, 0.757], [2.399, 8.582, 1.539], [6.865, 0.664, 3.621]]}}, "run_times": ["melt and quench on the learned potential PET-MAD-S 1.6 (with VASP's single points, to correct its pressure), 6 runs (96 to 99 atoms): 2,532 to 3,552 s each on 16 vCPUs (AMD EPYC, Intel Xeon).", "r²SCAN+rVV10 relaxation in VASP, 6 runs (96 to 99 atoms): 564 to 4,847 s each on 16 vCPUs (AMD EPYC, Intel Xeon).", "r²SCAN response to a field in VASP, 4 runs (96 to 99 atoms): 1,327 to 4,559 s each on 16 vCPUs (AMD EPYC, Intel Xeon).", "r²SCAN+rVV10 force constants in VASP, 4 runs (96 to 99 atoms): 1,080 to 1,716 s each on 16 vCPUs (AMD EPYC, Intel Xeon).", "r²SCAN+rVV10 elastic constants in VASP, 6 runs (96 to 99 atoms): 2,342 to 4,485 s each on 16 vCPUs (AMD EPYC, Intel Xeon).", "HSE06 levels in VASP, 4 runs (96 to 99 atoms): 336 to 573 s each on 16 vCPUs (AMD EPYC).", "r²SCAN optical spectrum in VASP, 4 runs (96 to 99 atoms): 1,481 to 2,709 s each on 16 vCPUs (AMD EPYC, Intel Xeon)."]}